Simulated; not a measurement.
{"formula": "Ag6ZnIn3", "space_group": "P2_1/m", "property": "orbital make-up of the electronic states", "method": {"name": "r²SCAN, with Löwdin's projections of the states", "program": "our DFT code", "known_error": "In our tests on 61 crystals, our DFT code and VASP agreed within 0.05 eV on a centre and 1 point on a share nine times in ten, but another choice of orbitals often changes a share by 10 to 60% of itself, and typically moves a centre by 0.1 eV, or by 0.3 for an early metal's d and 0.7 for a metal's p."}, "notes": ["Our DFT code projects the states on free atoms' orbitals, made orthogonal by Löwdin's method, and our own script averages over energy, so counts and shares are approximate.", "A shell's centre is the mean energy of the middle 80% of its filled states, over all its element's atoms, and its marks are the means around their 10% and 90% points. Its count includes its share of the bonds, so a formally empty shell has one too.", "In our tests against measurement (in arXiv:1505.05245 and arXiv:2007.11150), r²SCAN put the d states of Zn and Cd 1.6 to 3.2 eV too high.", "Energies are from the Fermi level, and states are counted down to −12 eV, or −17 for Zn 3d, In 5s and In 5p. A shell may have gaps between its marks, so its centre is a mean and needn't be a level. Weight in a distant band can pull a mark far out, and the centre too.", "Densities of states are of both spins, and are converged to about 5%, except beside narrow peaks and in dips. Those at the Fermi level are averaged over about 0.1 eV, so beside a steep edge they take in its tail.", "The rest of the states lies in shells that aren't named, such as most elements' outer s, or in no orbital, as between the atoms. Most metals' empty p shells aren't projected on, so their neighbours' counts and shares take in part of that weight.", "These states are calculated without spin–orbit coupling, which would split In 5p."], "structure": {"cell": {"a": 8.049, "b": 4.702, "c": 10.485, "beta": 110.57}, "sites": [["Ag", "2e", 0.0024, 0.25, 0.1696], ["Ag", "2e", 0.2257, 0.25, 0.4706], ["Ag", "2e", 0.3997, 0.25, 0.2805], ["Ag", "2e", 0.6045, 0.25, 0.0692], ["Ag", "2e", 0.7979, 0.25, 0.8602], ["Ag", "2e", 0.9753, 0.25, 0.6655], ["Zn", "2e", 0.5992, 0.25, 0.5638], ["In", "2e", 0.1947, 0.25, 0.9728], ["In", "2e", 0.4155, 0.25, 0.7703], ["In", "2e", 0.8254, 0.25, 0.3733]], "relaxed_in": "r²SCAN", "starting_structure": "a calculated one from the Alexandria database"}, "values": {"filled_shells": {"Ag 4d": {"electrons_per_atom": 9.8, "centre_eV": -5.19, "lower_mark_eV": -6.2, "upper_mark_eV": -4.1}, "Zn 3d": {"electrons_per_atom": 10.0, "centre_eV": -7.75, "lower_mark_eV": -8.0, "upper_mark_eV": -7.2}, "In 5s": {"electrons_per_atom": 1.3, "centre_eV": -5.8, "lower_mark_eV": -8.7, "upper_mark_eV": -1.2}, "In 5p": {"electrons_per_atom": 2.5, "centre_eV": -3.45, "lower_mark_eV": -7.2, "upper_mark_eV": -0.6}}, "states_at_the_fermi_level_per_eV_per_atom": 0.26, "mean_states_per_eV_per_atom_in_ranges_from_the_fermi_level": {"−1.5 to 0 eV": 0.3, "−0.3 to 0 eV": 0.27, "0 to 0.3 eV": 0.26, "0 to 1.5 eV": 0.25}, "shares_at_the_fermi_level_percent": {"In 5p": 46, "In 5s": 12, "Ag 4d": 10, "the rest": 32}, "states_at_the_fermi_level_per_eV_per_atom_of_its_element": {"Ag 4d": 0.044, "Zn 3d": 0.005, "In 5s": 0.1, "In 5p": 0.4}}, "ground_state": {"method": "r²SCAN", "program": "our DFT code", "energy_above_hull_meV_per_atom": 27, "magnetic_order": "none"}, "notes_on_the_results": {"notes": ["Within 1.5 eV of the Fermi level the density of states, per eV and atom and averaged over about 0.1 eV, is highest (0.34) at −1.40 eV. Within 1.5 eV of the Fermi level it is lowest (0.21) at +0.75 eV."]}, "run_times": {"this_property": ["Our DFT code, r²SCAN single point with density of states (20 atoms, 160 k-points, 882-point k-mesh for the density of states): 3.9 min on 16 vCPUs (Intel Xeon)."]}}